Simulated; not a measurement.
{"material": "amorphous SiO₂/largely crystalline HfO₂ with an oxide layer of 50% Ca and 50% Sc", "family": "dipole layers between amorphous silica and largely crystalline hafnia", "design": {"dopant": "Sc", "codopant": "Ca", "share": 50}, "added_cations_1e14_per_cm2": {"Ca": 3.63, "Sc": 3.63}, "method": "Learned potentials made this structure. NEP89 quenched the two films, and PET-MAD relaxed them, and then, with every mass set to 25 u, melted the middle of the stack at 5000 K, held it at 3200 K for 4.5 ps, cooled it to 1400 K in 9 ps and then to 100 K, and relaxed it. r²SCAN at 500 eV (PAW, Γ point, dipole correction) then relaxed it for up to 12 steps, towards 0.12 eV/Å. Atoms tagged 0 stayed where the potentials put them, and those tagged 2 moved as one body. The undoped stacks' and crystalline oxides' values were calculated beforehand in the DFT code, with the same PAW files. A threshold shift is the vacuum step of a blank, which is the same stack with a layer of HfO₂, less this stack's.", "check_against_measurements": "This method missed its check: for six elements, differences between mean shifts were 0.32 V off, where 0.25 was allowed and predicting no change gives 0.44. That supports a large change's direction, and not its size. The other quantities are unchecked. No measured shift was compared for Ca. Measured with Sc alone, in other stacks: −0.05 V for a whole film of its oxide, with fixed charge taken out (Adachi et al., ECS Transactions 11(4), 157, 2007).", "limits": "There is no silicon channel, gate metal or fixed charge, and the layer was put at the interface by hand. The potentials have no explicit long-range electrostatics. PET-MAD's energies favour large dipoles more than r²SCAN's do, so it probably exaggerates differences between layers. The slab's free faces can set its gap. The melt's height is fixed by an assumed volume for each oxide, which the added thickness mostly repeats.", "note": "This is one small glass. Its step scatters from glass to glass by 0.6 to 1.2 V, depending on the layer, so only the mean of many is a prediction. A state's shares are as the DFT code divides it among the atoms, and another division would give other shares.", "zero_of_the_shifts": "The blank only adds HfO₂ to HfO₂, which should shift nothing, yet its vacuum step lies 0.26 ± 0.05 V from that of the stack with no layer, for an unknown cause. So the zero of these shifts is unsure by about that much, and those from the blank were mostly more negative than the measured ones.", "threshold_shift_of_all_cells_V": {"mean": -0.496, "standard_error": 0.076, "cells": 128, "mean_from_the_stack_with_no_layer": -0.231}, "r2SCAN": {"vacuum_step_hafnia_less_silica_eV": 1.05, "slab_gap_eV": 3.256, "highest_filled_state_shares": {"Si": 0.0, "O": 0.95, "Hf": 0.05, "Sc": 0.0, "Ca": 0.0}, "lowest_empty_state_shares": {"Si": 0.13, "O": 0.5, "Hf": 0.0, "Sc": 0.36, "Ca": 0.0}, "threshold_shift_V": -3.354, "largest_force_left_eV_per_angstrom": 0.113, "dopants": {"Ca": {"effective_coordination_number": 5.09, "oxygen_bond_angstrom": 2.358, "share_of_its_oxygens_on_Si": 0.8, "share_of_its_oxygens_on_Hf": 0.3}, "Sc": {"effective_coordination_number": 3.72, "oxygen_bond_angstrom": 1.988, "share_of_its_oxygens_on_Si": 0.62, "share_of_its_oxygens_on_Hf": 0.31}}, "Si_O_Si_bridges": 40, "oxygens_on_one_Si": 16, "O_O_bonds": 0}, "structure_from_the_learned_potentials": {"cell_angstrom": [10.5, 10.5, 29.0], "elements": "Si O Si Si Si O O Si O O Si O O O O O Si O Si O O O O Si O Si Si O O O O Si O O O Si Si Si O O O Si Si Si Si O Si O O O O O O Si O O Si O O O O O O O O O Si O O Si O O Hf Hf O O O O Hf O Hf O O O O O O O Hf O O O O Hf Hf O O O Hf Hf O O Hf Hf O O O Hf O O O O O O O Hf Hf O Hf O O O O O O O O Hf O Hf O Hf Hf O O Hf O Hf O Hf O Hf Hf O O O O Sc O O Ca Sc Sc O Ca O O Ca O Sc Ca O", "tags": "000101000001100001110101011000110100001110110110101011000011010011101011212221211122111211212222122122212211221122212211112211121211211221221111111111111111111111", "positions_angstrom": [[4.517, 4.554, 6.434], [3.075, 4.313, 7.128], [4.161, 9.939, 6.451], [6.042, 6.402, 13.651], [8.043, 7.101, 6.517], [4.082, 0.902, 10.531], [4.951, 3.144, 5.778], [3.866, 0.668, 8.932], [1.1, 3.578, 8.794], [8.564, 9.489, 8.883], [5.426, 1.963, 6.795], [1.958, 2.373, 11.386], [0.049, 3.688, 16.008], [9.339, 2.092, 8.522], [1.422, 2.11, 6.687], [8.844, 5.83, 5.92], [1.598, 0.598, 7.268], [4.694, 6.058, 14.469], [4.399, 0.546, 14.309], [8.272, 0.13, 11.462], [9.036, 8.365, 6.579], [4.422, 4.649, 11.848], [6.899, 2.22, 7.36], [8.258, 4.492, 13.1], [2.257, 0.732, 8.746], [4.662, 6.025, 11.145], [8.903, 9.506, 10.494], [7.51, 6.721, 8.015], [4.508, 1.939, 8.149], [8.569, 0.456, 6.626], [1.413, 7.816, 12.254], [0.865, 9.4, 12.021], [5.689, 4.797, 7.541], [4.941, 9.841, 13.373], [2.621, 10.382, 6.232], [6.006, 6.187, 8.313], [9.541, 4.578, 6.636], [8.461, 1.982, 7.141], [3.225, 6.759, 10.704], [5.745, 6.067, 9.881], [0.032, 9.47, 10.622], [9.264, 9.726, 7.416], [0.954, 3.585, 11.764], [1.601, 6.614, 16.218], [1.624, 3.633, 7.241], [6.782, 4.919, 13.718], [0.263, 4.45, 14.655], [5.227, 0.574, 5.98], [5.481, 7.042, 12.222], [0.638, 4.596, 6.377], [9.383, 5.197, 14.137], [5.017, 7.252, 7.593], [8.277, 8.093, 11.016], [2.977, 1.123, 11.731], [9.304, 4.631, 8.27], [4.519, 5.859, 5.443], [5.155, 7.275, 5.966], [0.322, 10.137, 7.46], [7.057, 7.433, 14.331], [7.901, 0.313, 14.483], [6.736, 7.377, 5.582], [0.735, 3.432, 13.4], [4.384, 8.617, 5.545], [4.37, 9.854, 8.091], [8.378, 5.279, 11.688], [10.13, 3.483, 10.775], [1.639, 6.589, 11.131], [8.979, 3.137, 6.119], [2.279, 10.17, 11.83], [10.008, 3.449, 9.155], [1.947, 8.105, 18.215], [1.44, 5.605, 14.826], [3.618, 2.837, 22.036], [1.945, 6.548, 19.441], [8.861, 1.426, 21.551], [3.62, 1.464, 23.511], [1.871, 3.954, 21.734], [1.824, 2.761, 17.98], [0.119, 2.84, 22.032], [7.138, 2.593, 19.887], [5.388, 1.305, 19.369], [0.118, 2.558, 19.848], [5.366, 1.426, 21.55], [3.616, 6.724, 23.482], [8.874, 10.347, 17.844], [3.667, 7.722, 19.982], [1.574, 10.441, 17.578], [1.873, 9.211, 21.722], [5.332, 6.674, 19.308], [7.125, 3.443, 16.2], [7.118, 4.285, 23.555], [8.867, 2.612, 18.019], [3.615, 4.282, 23.557], [0.121, 8.094, 22.003], [5.366, 5.432, 23.12], [8.867, 3.952, 21.74], [8.623, 7.868, 17.886], [3.624, 9.52, 23.541], [8.871, 0.17, 23.128], [0.066, 9.102, 18.151], [5.366, 3.952, 21.745], [0.12, 4.285, 23.549], [7.121, 8.091, 22.007], [3.527, 3.823, 17.994], [0.118, 6.724, 23.474], [5.364, 6.679, 21.528], [3.579, 2.498, 19.873], [8.848, 6.467, 19.405], [5.376, 9.209, 21.726], [1.87, 6.684, 21.524], [7.095, 0.064, 19.815], [7.091, 5.387, 19.671], [7.116, 1.466, 23.512], [0.122, 9.522, 23.541], [0.12, 1.466, 23.502], [8.917, 1.189, 19.463], [3.622, 8.092, 22.004], [7.116, 6.725, 23.483], [7.184, 3.916, 18.256], [3.633, 5.331, 19.315], [3.595, 10.205, 15.479], [0.158, 0.022, 19.671], [8.862, 6.681, 21.525], [7.125, 9.521, 23.546], [7.048, 7.877, 19.874], [5.698, 5.426, 17.534], [5.393, 1.651, 14.883], [1.87, 5.432, 23.113], [8.836, 5.183, 17.748], [7.116, 2.838, 22.038], [1.787, 5.513, 17.458], [7.098, 9.27, 18.305], [8.868, 5.432, 23.115], [0.171, 5.326, 19.511], [3.756, 3.882, 15.984], [5.373, 0.17, 23.13], [1.874, 1.428, 21.549], [0.017, 3.848, 18.078], [8.871, 9.209, 21.723], [1.874, 0.17, 23.127], [0.223, 7.466, 16.357], [1.874, 1.192, 19.313], [3.362, 9.312, 17.34], [5.257, 8.289, 17.899], [0.004, 7.848, 19.818], [3.494, 1.519, 13.229], [1.612, 5.07, 11.781], [5.55, 4.57, 15.762], [6.149, 0.407, 17.464], [0.04, 10.085, 13.189], [3.322, 4.096, 13.718], [7.012, 1.433, 15.93], [8.895, 6.417, 10.257], [8.486, 2.927, 13.108], [8.668, 6.694, 15.927], [3.732, 0.116, 18.936], [5.321, 2.877, 18.087], [6.988, 9.219, 12.934], [0.374, 6.597, 10.136], [9.058, 1.011, 13.156], [3.48, 8.184, 13.917], [2.854, 7.611, 15.945]]}, "structure_after_r2SCAN": {"cell_angstrom": [10.5, 10.5, 29.0], "elements": "Si O Si Si Si O O Si O O Si O O O O O Si O Si O O O O Si O Si Si O O O O Si O O O Si Si Si O O O Si Si Si Si O Si O O O O O O Si O O Si O O O O O O O O O Si O O Si O O Hf Hf O O O O Hf O Hf O O O O O O O Hf O O O O Hf Hf O O O Hf Hf O O Hf Hf O O O Hf O O O O O O O Hf Hf O Hf O O O O O O O O Hf O Hf O Hf Hf O O Hf O Hf O Hf O Hf Hf O O O O Sc O O Ca Sc Sc O Ca O O Ca O Sc Ca O", "tags": "000101000001100001110101011000110100001110110110101011000011010011101011212221211122111211212222122122212211221122212211112211121211211221221111111111111111111111", "positions_angstrom": [[4.517, 4.554, 6.434], [3.075, 4.313, 7.128], [4.161, 9.939, 6.451], [5.912, 6.184, 13.544], [8.043, 7.101, 6.517], [4.125, 0.828, 10.514], [4.951, 3.144, 5.778], [3.866, 0.668, 8.932], [1.1, 3.578, 8.794], [8.564, 9.489, 8.883], [5.426, 1.963, 6.795], [1.965, 2.207, 11.267], [-0.255, 3.449, 15.737], [9.339, 2.092, 8.522], [1.422, 2.11, 6.687], [8.844, 5.83, 5.92], [1.598, 0.598, 7.268], [4.587, 5.75, 14.345], [4.366, 0.377, 14.233], [8.316, 0.034, 11.45], [9.036, 8.365, 6.579], [4.344, 4.466, 11.67], [6.899, 2.22, 7.36], [8.131, 4.282, 12.805], [2.257, 0.732, 8.746], [4.568, 5.88, 11.049], [8.913, 9.41, 10.486], [7.51, 6.721, 8.015], [4.508, 1.939, 8.149], [8.569, 0.456, 6.626], [1.399, 7.647, 12.153], [0.891, 9.241, 11.927], [5.689, 4.797, 7.541], [4.932, 9.723, 13.244], [2.621, 10.382, 6.232], [6.006, 6.187, 8.313], [9.541, 4.578, 6.636], [8.461, 1.982, 7.141], [3.137, 6.574, 10.541], [5.718, 6.048, 9.855], [0.04, 9.308, 10.538], [9.264, 9.726, 7.416], [0.947, 3.391, 11.667], [1.408, 6.341, 15.956], [1.624, 3.633, 7.241], [6.703, 4.738, 13.484], [0.101, 4.202, 14.417], [5.227, 0.574, 5.98], [5.283, 6.899, 12.174], [0.638, 4.596, 6.377], [9.305, 4.991, 13.771], [5.017, 7.252, 7.593], [8.26, 7.997, 10.975], [2.976, 0.967, 11.682], [9.304, 4.631, 8.27], [4.519, 5.859, 5.443], [5.155, 7.275, 5.966], [0.322, 10.137, 7.46], [6.906, 7.234, 14.218], [7.927, 0.153, 14.378], [6.736, 7.377, 5.582], [0.644, 3.125, 13.251], [4.384, 8.617, 5.545], [4.37, 9.854, 8.091], [8.2, 5.056, 11.374], [10.102, 3.344, 10.747], [1.582, 6.406, 11.049], [8.979, 3.137, 6.119], [2.309, 9.996, 11.68], [10.008, 3.449, 9.155], [1.682, 7.762, 17.9], [1.3, 5.311, 14.582], [3.356, 2.467, 21.725], [1.697, 6.208, 19.14], [8.599, 1.056, 21.24], [3.358, 1.095, 23.199], [1.609, 3.585, 21.423], [1.549, 2.421, 17.672], [-0.143, 2.47, 21.72], [6.885, 2.226, 19.582], [5.151, 0.964, 19.061], [-0.162, 2.195, 19.533], [5.105, 1.056, 21.239], [3.354, 6.354, 23.17], [8.601, 10.017, 17.499], [3.413, 7.391, 19.646], [1.335, 10.106, 17.278], [1.611, 8.841, 21.411], [5.081, 6.325, 19.017], [7.031, 3.225, 15.948], [6.857, 3.915, 23.243], [8.582, 2.22, 17.686], [3.353, 3.912, 23.245], [-0.14, 7.725, 21.691], [5.105, 5.063, 22.809], [8.605, 3.582, 21.428], [8.388, 7.523, 17.583], [3.362, 9.151, 23.229], [8.61, -0.2, 22.817], [-0.187, 8.762, 17.826], [5.104, 3.583, 21.433], [-0.141, 3.915, 23.238], [6.859, 7.721, 21.695], [3.266, 3.472, 17.726], [-0.144, 6.355, 23.163], [5.102, 6.31, 21.217], [3.322, 2.156, 19.536], [8.605, 6.141, 19.128], [5.114, 8.839, 21.414], [1.609, 6.314, 21.213], [6.851, -0.31, 19.528], [6.844, 5.044, 19.43], [6.854, 1.097, 23.2], [-0.139, 9.152, 23.229], [-0.141, 1.096, 23.19], [8.649, 0.814, 19.164], [3.361, 7.722, 21.693], [6.854, 6.355, 23.172], [6.931, 3.611, 18.026], [3.391, 4.984, 19.024], [3.51, 9.969, 15.307], [-0.11, -0.336, 19.344], [8.601, 6.311, 21.214], [6.863, 9.152, 23.234], [6.803, 7.522, 19.554], [5.488, 5.103, 17.263], [5.38, 1.463, 14.796], [1.608, 5.063, 22.802], [8.599, 4.835, 17.526], [6.854, 2.468, 21.726], [1.578, 5.216, 17.17], [6.848, 8.914, 18.005], [8.606, 5.062, 22.804], [-0.053, 4.965, 19.226], [3.508, 3.552, 15.726], [5.112, -0.2, 22.818], [1.612, 1.058, 21.238], [-0.252, 3.49, 17.824], [8.609, 8.84, 21.412], [1.612, -0.199, 22.815], [-0.008, 7.131, 16.046], [1.611, 0.843, 19.006], [3.142, 8.979, 17.114], [5.014, 7.959, 17.598], [-0.245, 7.495, 19.494], [3.423, 1.359, 13.184], [1.564, 4.892, 11.726], [5.358, 4.142, 15.535], [5.925, 0.101, 17.223], [0.093, 9.943, 13.094], [3.158, 3.94, 13.547], [7.036, 1.189, 15.874], [8.84, 6.34, 10.145], [8.354, 2.724, 12.841], [8.453, 6.271, 15.71], [3.478, -0.226, 18.683], [5.094, 2.563, 17.765], [6.994, 9.099, 12.917], [0.322, 6.412, 10.054], [9.122, 0.903, 13.128], [3.487, 8.033, 13.756], [2.638, 7.355, 15.65]]}, "run_times": ["melt and quench of 2 cells with the learned potential PET-MAD, 64 runs (162 atoms): 2,606 to 8,072 s each on 4 vCPUs (AMD EPYC, Intel Xeon).", "r²SCAN relaxation, 128 runs (162 atoms): 84 to 991 s each on 16 vCPUs (AMD EPYC, Intel Xeon).", "HSE06 single point, 4 runs (162 atoms): 425 to 813 s each on 16 vCPUs (AMD EPYC, Intel Xeon)."]}